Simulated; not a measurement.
{"formula": "La2RhAu3Sn4", "space_group": "P-4m2", "property": "Bader charges", "method": {"name": "r²SCAN, with Bader's analysis of the density", "program": "our DFT code", "known_error": "In our tests on over 100 crystals, our DFT code's and VASP's mean charges of an element differed by 0.01 e in the median, and by about 0.3 e at most, in perchlorates, where our DFT code's match a calculation with all the electrons."}, "notes": ["Sites are numbered by element in the order of the structure's list, and are given only where an element's atoms differ by 0.05 e or more.", "A Bader charge is not an oxidation state: in a salt it's usually smaller, and in an alloy it also counts how the atoms share the space.", "Our own script averages the atoms' charges, and gives any maximum of the density on a bond between two like atoms of a non-metal or metalloid to those atoms.", "Electrons between the atoms, as in an electride, count as an atom's unless the density has a maximum there.", "The values leave out spin–orbit coupling."], "structure": {"cell": {"a": 4.621, "c": 11.183}, "sites": [["La", "2g", 0, 0.5, 0.2318], ["Rh", "1a", 0, 0, 0], ["Au", "1b", 0.5, 0.5, 0], ["Au", "2g", 0, 0.5, 0.6409], ["Sn", "1c", 0.5, 0.5, 0.5], ["Sn", "1d", 0, 0, 0.5], ["Sn", "2g", 0, 0.5, 0.8783]], "relaxed_in": "r²SCAN", "starting_structure": "a calculated one from the Alexandria database"}, "values": {"mean_charges_e": {"La": 1.62, "Rh": -0.88, "Au": -1.14, "Sn": 0.27}, "charges_of_unlike_sites_e": {"Au1": -1.0, "Au2": -1.21}, "mean_basin_volumes_Å3": {"La": 24.1, "Rh": 22.4, "Au": 26.4, "Sn": 22.3}}, "ground_state": {"method": "r²SCAN", "program": "our DFT code", "energy_above_hull_meV_per_atom": 53, "magnetic_order": "none"}, "run_times": {"this_property": ["Our DFT code, r²SCAN single point with Bader charges (10 atoms, 384 k-points): 28 s on 4 vCPUs (AMD EPYC)."]}}